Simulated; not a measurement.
{"material": "amorphous SiO₂/largely crystalline HfO₂ with an oxide layer of 50% Ce and 50% Li", "family": "dipole layers between amorphous silica and largely crystalline hafnia", "design": {"dopant": "Li", "codopant": "Ce", "share": 50}, "added_cations_1e14_per_cm2": {"Ce": 3.63, "Li": 3.63}, "method": "Learned potentials made this structure. NEP89 quenched the two films, and PET-MAD relaxed them, and then, with every mass set to 25 u, melted the middle of the stack at 5000 K, held it at 3200 K for 4.5 ps, cooled it to 1400 K in 9 ps and then to 100 K, and relaxed it. r²SCAN at 500 eV (PAW, Γ point, dipole correction) then relaxed it for up to 12 steps, towards 0.12 eV/Å. Atoms tagged 0 stayed where the potentials put them, and those tagged 2 moved as one body. The undoped stacks' and crystalline oxides' values were calculated beforehand in the DFT code, with the same PAW files. A threshold shift is the vacuum step of a blank, which is the same stack with a layer of HfO₂, less this stack's.", "check_against_measurements": "This method missed its check: for six elements, differences between mean shifts were 0.32 V off, where 0.25 was allowed and predicting no change gives 0.44. That supports a large change's direction, and not its size. The other quantities are unchecked. No measured shift was compared for Ce. No measured shift was compared for Li.", "limits": "There is no silicon channel, gate metal or fixed charge, and the layer was put at the interface by hand. The potentials have no explicit long-range electrostatics. PET-MAD's energies favour large dipoles more than r²SCAN's do, so it probably exaggerates differences between layers. The slab's free faces can set its gap. The melt's height is fixed by an assumed volume for each oxide, which the added thickness mostly repeats.", "note": "This is one small glass. Its step scatters from glass to glass by 0.6 to 1.2 V, depending on the layer, so only the mean of many is a prediction. A state's shares are as the DFT code divides it among the atoms, and another division would give other shares.", "zero_of_the_shifts": "The blank only adds HfO₂ to HfO₂, which should shift nothing, yet its vacuum step lies 0.26 ± 0.05 V from that of the stack with no layer, for an unknown cause. So the zero of these shifts is unsure by about that much, and those from the blank were mostly more negative than the measured ones.", "threshold_shift_of_all_cells_V": {"mean": -0.729, "standard_error": 0.064, "cells": 121, "mean_from_the_stack_with_no_layer": -0.467}, "r2SCAN": {"vacuum_step_hafnia_less_silica_eV": 0.27, "slab_gap_eV": 1.728, "highest_filled_state_shares": {"Si": 0.01, "O": 0.94, "Hf": 0.03, "Li": 0.0, "Ce": 0.01}, "lowest_empty_state_shares": {"Si": 0.0, "O": 0.03, "Hf": 0.0, "Li": 0.0, "Ce": 0.96}, "threshold_shift_V": -2.412, "largest_force_left_eV_per_angstrom": 0.308, "dopants": {"Ce": {"effective_coordination_number": 4.78, "oxygen_bond_angstrom": 2.231, "share_of_its_oxygens_on_Si": 0.47, "share_of_its_oxygens_on_Hf": 0.47}, "Li": {"effective_coordination_number": 2.5, "oxygen_bond_angstrom": 1.895, "share_of_its_oxygens_on_Si": 0.7, "share_of_its_oxygens_on_Hf": 0.3}}, "Si_O_Si_bridges": 42, "oxygens_on_one_Si": 12, "O_O_bonds": 0}, "structure_from_the_learned_potentials": {"cell_angstrom": [10.5, 10.5, 29.0], "elements": "Si Si O O O Si O Si Si O O Si O O Si O O O O O O Si O O Si Si Si Si O O O Si O O O O Si O Si O O O O O Si O O O Si O O Si O Si O O Si O O O Si O Si O O O O O Si O Si O Hf O Hf O O O O O O O O O Hf Hf Hf Hf O O O O O O O Hf Hf Hf O O O O O Hf Hf O O O O Hf O Hf O O O Hf O Hf Hf O Hf O O Hf O O O O Hf Hf Hf O Hf O O O O O Hf O Hf O O O O O O Li O Li Ce O Ce O Ce O O O Ce Li Li O", "tags": "110100111011100001001011010000100110001000000011011111000101111100111011111111111121212121222112112221222221222212122122121212212121112121111222111111111111111111", "positions_angstrom": [[9.526, 6.209, 12.255], [5.733, 7.533, 9.73], [6.332, 1.3, 5.441], [1.997, 5.461, 9.998], [5.314, 8.679, 8.649], [4.929, 1.329, 6.295], [4.705, 0.151, 14.852], [7.74, 3.847, 10.874], [2.474, 9.02, 12.285], [9.841, 3.925, 7.168], [6.151, 4.137, 11.37], [0.118, 2.215, 16.161], [1.175, 3.371, 11.653], [1.359, 10.039, 5.688], [8.41, 9.022, 7.635], [3.289, 8.158, 5.868], [5.456, 6.79, 6.665], [8.684, 4.995, 11.539], [3.045, 9.826, 7.881], [9.927, 9.384, 7.206], [4.504, 6.599, 10.244], [8.284, 3.799, 7.63], [2.4, 1.516, 10.219], [0.667, 5.822, 12.197], [10.483, 0.13, 6.333], [9.035, 1.039, 11.904], [7.74, 1.018, 6.216], [6.879, 6.454, 7.359], [4.402, 2.863, 6.375], [0.426, 1.409, 7.203], [10.38, 1.106, 10.969], [3.821, 6.833, 6.647], [3.861, 0.31, 5.605], [4.438, 2.222, 11.733], [4.825, 3.826, 13.799], [8.003, 7.577, 7.03], [0.567, 2.962, 7.595], [3.082, 6.84, 8.126], [0.979, 2.192, 10.548], [7.867, 2.301, 7.202], [8.279, 9.181, 9.228], [9.19, 0.723, 5.462], [6.716, 6.516, 8.978], [3.444, 5.372, 6.021], [4.472, 10.071, 8.654], [1.948, 3.514, 7.02], [9.894, 3.653, 16.002], [4.461, 0.033, 10.185], [2.856, 9.693, 6.251], [9.127, 7.592, 11.396], [8.148, 2.369, 11.457], [3.416, 5.782, 9.325], [6.563, 8.154, 10.98], [4.397, 4.465, 15.29], [8.104, 3.951, 9.222], [0.556, 2.949, 9.213], [3.469, 4.04, 6.97], [2.234, 8.592, 10.791], [7.447, 10.14, 6.997], [2.979, 0.122, 12.39], [4.743, 3.742, 12.199], [1.154, 9.004, 13.272], [1.803, 4.863, 11.511], [3.41, 4.701, 11.887], [3.98, 4.497, 8.476], [5.157, 0.792, 7.829], [3.698, 8.197, 13.025], [9.472, 0.861, 13.424], [3.584, 0.975, 11.182], [7.414, 4.981, 6.934], [8.132, 8.747, 10.815], [8.212, 10.164, 11.546], [7.707, 6.495, 19.435], [9.296, 8.74, 15.957], [7.652, 1.251, 19.429], [2.448, 5.384, 19.689], [9.522, 1.038, 16.14], [1.305, 1.587, 15.235], [5.91, 0.132, 19.685], [5.909, 7.917, 19.854], [7.663, 2.585, 17.889], [2.431, 7.907, 19.877], [2.412, 9.618, 23.55], [9.426, 5.395, 19.652], [2.41, 2.934, 22.025], [2.511, 3.954, 18.156], [5.909, 8.183, 22.03], [9.423, 9.143, 18.135], [4.16, 6.78, 21.544], [5.913, 2.669, 19.865], [9.411, 9.614, 23.555], [7.659, 9.302, 21.738], [2.409, 1.558, 23.497], [7.707, 7.793, 17.904], [5.989, 5.404, 19.603], [4.162, 0.269, 23.122], [2.36, 9.125, 18.127], [9.4, 3.981, 18.142], [2.41, 6.809, 23.5], [0.66, 9.302, 21.734], [0.663, 6.781, 21.543], [9.407, 0.143, 19.634], [0.66, 4.052, 21.732], [5.91, 2.935, 22.025], [7.661, 0.268, 23.123], [2.408, 4.367, 23.551], [7.658, 6.782, 21.544], [0.677, 7.813, 17.94], [4.159, 1.531, 21.541], [7.66, 5.518, 23.123], [0.662, 1.53, 21.539], [9.41, 2.934, 22.024], [9.399, 7.944, 19.863], [5.911, 4.363, 23.554], [9.487, 2.689, 19.791], [4.16, 5.518, 23.125], [7.661, 1.53, 21.54], [5.92, 9.143, 18.196], [0.661, 5.518, 23.122], [9.411, 6.805, 23.497], [0.668, 1.201, 19.416], [4.16, 4.052, 21.736], [4.202, 10.384, 17.809], [9.41, 8.184, 22.029], [2.372, 2.678, 19.81], [4.163, 9.304, 21.733], [9.41, 1.554, 23.493], [7.763, 5.148, 17.748], [2.411, 8.185, 22.027], [4.193, 1.229, 19.455], [0.661, 0.269, 23.121], [0.648, 10.295, 17.865], [4.175, 6.514, 19.42], [0.765, 2.434, 17.708], [5.91, 9.612, 23.559], [2.458, 9.436, 16.002], [9.411, 4.365, 23.552], [4.179, 5.061, 17.98], [5.977, 3.945, 18.112], [4.196, 2.486, 17.895], [0.711, 6.48, 19.426], [5.911, 1.552, 23.492], [7.661, 4.052, 21.735], [5.907, 6.804, 23.5], [6.065, 8.672, 16.195], [4.101, 7.842, 17.86], [6.32, 7.323, 14.056], [1.938, 8.419, 9.106], [5.743, 4.087, 16.112], [7.754, 1.207, 16.478], [7.684, 7.267, 15.481], [4.039, 6.043, 15.198], [0.173, 10.054, 14.802], [7.619, 10.34, 17.871], [4.24, 8.184, 15.159], [9.198, 6.301, 13.831], [3.087, 3.661, 15.901], [2.423, 0.118, 19.611], [3.534, 1.215, 15.867], [10.253, 4.966, 14.754], [5.36, 7.477, 12.469], [0.726, 4.988, 17.931]]}, "structure_after_r2SCAN": {"cell_angstrom": [10.5, 10.5, 29.0], "elements": "Si Si O O O Si O Si Si O O Si O O Si O O O O O O Si O O Si Si Si Si O O O Si O O O O Si O Si O O O O O Si O O O Si O O Si O Si O O Si O O O Si O Si O O O O O Si O Si O Hf O Hf O O O O O O O O O Hf Hf Hf Hf O O O O O O O Hf Hf Hf O O O O O Hf Hf O O O O Hf O Hf O O O Hf O Hf Hf O Hf O O Hf O O O O Hf Hf Hf O Hf O O O O O Hf O Hf O O O O O O Li O Li Ce O Ce O Ce O O O Ce Li Li O", "tags": "110100111011100001001011010000100110001000000011011111000101111100111011111111111121212121222112112221222221222212122122121212212121112121111222111111111111111111", "positions_angstrom": [[9.615, 6.241, 12.169], [5.747, 7.542, 9.748], [6.332, 1.3, 5.441], [2.023, 5.416, 9.988], [5.314, 8.679, 8.649], [4.929, 1.329, 6.295], [5.215, 0.699, 14.413], [7.811, 3.844, 10.857], [2.623, 9.012, 12.208], [9.841, 3.925, 7.168], [6.213, 4.127, 11.259], [0.911, 2.801, 15.798], [1.234, 3.301, 11.632], [1.359, 10.039, 5.688], [8.41, 9.022, 7.635], [3.289, 8.158, 5.868], [5.456, 6.79, 6.665], [8.733, 5.004, 11.548], [3.045, 9.826, 7.881], [9.927, 9.384, 7.206], [4.52, 6.589, 10.239], [8.284, 3.799, 7.63], [2.46, 1.547, 10.112], [0.748, 5.758, 12.189], [10.483, 0.13, 6.333], [9.12, 1.033, 11.857], [7.74, 1.018, 6.216], [6.879, 6.454, 7.359], [4.402, 2.863, 6.375], [0.426, 1.409, 7.203], [10.434, 1.038, 10.862], [3.821, 6.833, 6.647], [3.861, 0.31, 5.605], [4.484, 2.215, 11.688], [5.063, 3.842, 13.69], [8.003, 7.577, 7.03], [0.567, 2.962, 7.595], [3.082, 6.84, 8.126], [1.022, 2.153, 10.5], [7.867, 2.301, 7.202], [8.279, 9.181, 9.228], [9.19, 0.723, 5.462], [6.716, 6.516, 8.978], [3.444, 5.372, 6.021], [4.472, 10.071, 8.654], [1.948, 3.514, 7.02], [10.64, 4.214, 15.658], [4.477, 0.027, 10.188], [2.856, 9.693, 6.251], [9.224, 7.576, 11.252], [8.232, 2.365, 11.414], [3.433, 5.788, 9.323], [6.613, 8.139, 10.974], [4.921, 5.0, 14.958], [8.104, 3.951, 9.222], [0.556, 2.949, 9.213], [3.469, 4.04, 6.97], [2.322, 8.562, 10.733], [7.447, 10.14, 6.997], [2.86, 0.198, 12.312], [4.842, 3.728, 12.108], [1.408, 8.858, 13.291], [1.865, 4.787, 11.487], [3.472, 4.652, 11.864], [3.98, 4.497, 8.476], [5.157, 0.792, 7.829], [4.036, 8.474, 12.805], [9.673, 0.956, 13.338], [3.592, 1.001, 11.134], [7.414, 4.981, 6.934], [8.161, 8.742, 10.81], [8.286, 10.147, 11.569], [8.359, 7.139, 19.067], [9.956, 9.316, 15.669], [8.339, 1.918, 19.027], [3.122, 6.041, 19.312], [10.324, 1.623, 15.872], [2.009, 2.198, 14.749], [6.595, 0.79, 19.298], [6.568, 8.566, 19.469], [8.329, 3.243, 17.462], [3.14, 8.552, 19.492], [3.113, 10.273, 23.157], [10.059, 6.029, 19.246], [3.111, 3.589, 21.632], [3.174, 4.602, 17.8], [6.61, 8.838, 21.637], [10.095, 9.791, 17.8], [4.861, 7.434, 21.151], [6.608, 3.326, 19.457], [10.112, 10.269, 23.162], [8.36, 9.956, 21.344], [3.11, 2.213, 23.104], [8.336, 8.463, 17.562], [6.666, 6.038, 19.212], [4.863, 0.924, 22.729], [3.04, 9.751, 17.794], [10.016, 4.64, 17.719], [3.111, 7.463, 23.107], [1.361, 9.956, 21.341], [1.364, 7.435, 21.15], [10.084, 0.801, 19.263], [1.361, 4.706, 21.339], [6.611, 3.59, 21.632], [8.362, 0.922, 22.73], [3.109, 5.021, 23.158], [8.36, 7.436, 21.151], [1.377, 8.42, 17.563], [4.86, 2.185, 21.148], [8.362, 6.173, 22.73], [1.364, 2.184, 21.146], [10.111, 3.589, 21.631], [10.088, 8.576, 19.477], [6.612, 5.018, 23.161], [10.203, 3.334, 19.329], [4.861, 6.173, 22.732], [8.362, 2.185, 21.147], [6.595, 9.817, 17.833], [1.362, 6.172, 22.729], [10.112, 7.46, 23.104], [1.373, 1.836, 19.038], [4.862, 4.707, 21.344], [4.863, 11.039, 17.4], [10.111, 8.839, 21.636], [3.088, 3.313, 19.445], [4.864, 9.959, 21.34], [10.111, 2.209, 23.1], [8.405, 5.834, 17.299], [3.112, 8.839, 21.634], [4.877, 1.887, 19.072], [1.362, 0.924, 22.728], [1.337, 10.89, 17.539], [4.85, 7.165, 19.034], [1.687, 2.971, 17.273], [6.611, 10.267, 23.166], [3.081, 10.041, 15.634], [10.112, 5.019, 23.159], [4.855, 5.729, 17.588], [6.626, 4.593, 17.709], [4.9, 3.132, 17.494], [1.367, 7.098, 19.046], [6.612, 2.207, 23.099], [8.362, 4.707, 21.342], [6.608, 7.458, 23.107], [6.707, 9.376, 15.83], [4.777, 8.477, 17.435], [6.851, 7.921, 13.809], [1.933, 8.418, 9.071], [6.333, 4.704, 15.694], [8.532, 1.815, 16.058], [8.247, 7.882, 15.219], [4.709, 6.507, 14.479], [0.86, 10.526, 14.546], [8.302, 11.003, 17.483], [4.849, 8.863, 14.846], [9.415, 6.524, 13.732], [3.587, 4.37, 15.687], [3.127, 0.758, 19.245], [4.185, 1.896, 15.49], [10.914, 5.61, 14.463], [5.439, 7.17, 12.672], [1.371, 5.585, 17.579]]}, "run_times": ["melt and quench of 2 cells with the learned potential PET-MAD, 64 runs (162 atoms): 2,129 to 5,358 s each on 4 vCPUs (AMD EPYC, Intel Xeon).", "r²SCAN relaxation, 128 runs (162 atoms): 332 to 5,263 s each on 16 vCPUs (AMD EPYC, Intel Xeon).", "HSE06 single point, 4 runs (162 atoms): 456 to 1,578 s each on 16 vCPUs (AMD EPYC, Intel Xeon)."]}